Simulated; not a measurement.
{"formula": "Cs2RbGaF6", "space_group": "Fm-3m", "property": "electric field gradients and quadrupole couplings", "method": {"name": "r²SCAN", "program": "dft", "known_error": "In our tests on 74 crystals, 83 quadrupole couplings of various elements lay typically 10% from the measured ones, and within 25% four times in five, though small ones can be far off."}, "notes": ["The gradients are for atoms at rest. Vzz is the tensor's principal value of largest size.", "The remaining notes are on the crystal's structure and ground state.", "The gap of a halide in r²SCAN is typically 25 to 35% too narrow, by our tests."], "values": {"sites": {"Cs": {"Vzz_1e21_V_per_m2": 0.0}, "Rb": {"Vzz_1e21_V_per_m2": 0.0}, "Ga": {"Vzz_1e21_V_per_m2": 0.0}, "F": {"Vzz_1e21_V_per_m2": 7.71, "asymmetry": 0.0, "Vzz_axis": "along ⟨100⟩ (towards a neighbouring Ga)"}}}, "structure": {"cell": {"a": 9.154}, "sites": [["Cs", "8c", 0.25, 0.25, 0.25], ["Rb", "4a", 0, 0, 0], ["Ga", "4b", 0.5, 0.5, 0.5], ["F", "24e", 0.2922, 0, 0]], "relaxed_in": "r²SCAN", "starting_structure": "a calculated one from the Materials Project"}, "ground_state": {"method": "r²SCAN", "program": "dft", "energy_above_hull_meV_per_atom": 0, "magnetic_order": "none"}, "notes_on_the_results": {"notes": ["Among the atoms of F, Vzz lies along 3 different directions.", "By Löwdin's projections, F's p orbital along the axis of Vzz holds 1.82 electrons, and the two across it 1.92 each on average. These counts move charge from anions to cations, so they compare only between sites with like neighbours, and to about 0.03 electron. In our tests an imbalance of under 0.2 electron followed the gradient poorly."]}, "run_times": {"this_property": ["r²SCAN single point with electric field gradients (10 atoms, 6×6×6 k-mesh): 7 s on 4 vCPUs (Intel Xeon).", "r²SCAN single point (10 atoms, 6×6×6 k-mesh): 6 s on 4 vCPUs (Intel Xeon).", "Together these used 52 vCPU-seconds."]}}